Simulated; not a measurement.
{"formula": "Hf2Ni2GaBi", "space_group": "I-42d", "property": "Seebeck coefficient against doping and temperature", "of": {"carriers": "electrons"}, "method": {"name": "Boltzmann equation at a constant relaxation time, on r²SCAN's bands with spin–orbit coupling", "program": "The DFT code and BoltzTraP2 26.3.1", "known_error": "In our tests on 18 doped crystals with gaps under 1 eV in r²SCAN, it missed 76 measured coefficients by 24 μV/K in the median, and nine in ten by under 100."}, "notes": ["BoltzTraP2 interpolated the bands from 202 k-points that symmetry leaves distinct, and misses further points near the edges by about 2 meV.", "The undoped values hang on the gap, and the coefficient above all on the assumption that electrons and holes have the same relaxation time. At 300 K they hold only for a perfect crystal, since a real one's defects can outnumber so few carriers.", "Each mass is that of one parabolic band with as many electrons and the same conductivity or Seebeck coefficient. Those are of the electrons alone, and count the undoped crystal's own among them.", "The values without an axis are for grains of all orientations side by side.", "While one sign of carrier conducts, the coefficient depends on how the relaxation time changes with energy, and not on its length. The second set of values has scattering in proportion to the density of states, which in doped crystals missed measurements by more, nearly always falling short, and sometimes had the wrong sign.", "The highest power factor is sought among the dopings of 10¹⁷ to 10²¹ per cm³ that give the coefficient the carriers' own sign, and leave the Fermi level within 0.5 eV of the gap.", "Doping only moves the Fermi level in the static crystal's bands, which is crude at 10²¹ per cm³. Phonon drag and polarons are left out, and whether the crystal can be so doped or so heated isn't calculated.", "The remaining notes are on the crystal's structure and ground state.", "Without spin–orbit coupling, the gap in r²SCAN of a compound of Pb, Bi or Po can be far wider than the real one, as it is in PbTe and Bi₂Te₃."], "caution": "Some of these results are doubtful; see the notes after them.", "values": {"net_doping_per_cm3": [1e+18, 1e+19, 1e+20, 1e+21], "seebeck_coefficient_microvolt_per_K": {"300 K": [-501, -310, -158, -46], "600 K": [-234, -406, -243, -91], "900 K": [-108, -193, -284, -128]}, "seebeck_coefficient_with_scattering_by_density_of_states_microvolt_per_K": {"300 K": [-403, -211, -72, -26], "600 K": [-315, -321, -159, -55], "900 K": [-196, -233, -213, -82]}, "seebeck_coefficient_by_axis_microvolt_per_K": {"a": {"300 K": [-488, -297, -146, -47], "600 K": [-258, -400, -236, -92], "900 K": [-126, -206, -281, -128]}, "c": {"300 K": [-579, -386, -200, -43], "600 K": [-162, -428, -264, -90], "900 K": [-62, -158, -291, -129]}}, "conductivity_over_relaxation_time_1e18_per_ohm_m_s": {"300 K": [0.047, 0.47, 4.6, 39], "600 K": [0.14, 0.46, 4.3, 38], "900 K": [1.1, 1.2, 4.2, 37]}, "conductivity_over_relaxation_time_by_axis_1e18_per_ohm_m_s": {"a": {"300 K": [0.061, 0.6, 5.3, 42], "600 K": [0.16, 0.53, 4.8, 41], "900 K": [1.1, 1.3, 4.6, 40]}, "c": {"300 K": [0.021, 0.22, 3.0, 32], "600 K": [0.11, 0.32, 3.2, 32], "900 K": [0.91, 0.98, 3.3, 31]}}, "undoped_seebeck_coefficient_microvolt_per_K": {"300 K": -214, "600 K": -111, "900 K": -97}, "undoped_seebeck_coefficient_with_scattering_by_density_of_states_microvolt_per_K": {"300 K": -497, "600 K": -258, "900 K": -190}, "undoped_seebeck_coefficient_by_axis_microvolt_per_K": {"a": {"300 K": -318, "600 K": -145, "900 K": -115}, "c": {"300 K": 160, "600 K": -20, "900 K": -50}}, "undoped_conductivity_over_relaxation_time_1e18_per_ohm_m_s": {"300 K": 0.00052, "600 K": 0.13, "900 K": 1.1}, "undoped_conductivity_over_relaxation_time_by_axis_1e18_per_ohm_m_s": {"a": {"300 K": 0.00061, "600 K": 0.14, "900 K": 1.1}, "c": {"300 K": 0.00034, "600 K": 0.1, "900 K": 0.9}}, "undoped_carriers_of_each_sign_per_cm3": {"300 K": 6900000000000000.0, "600 K": 1.8e+18, "900 K": 1.6e+19}, "fermi_level_above_the_conduction_band_bottom_eV": {"300 K": [-0.08, -0.01, 0.07, 0.25], "600 K": [-0.18, -0.1, 0.03, 0.24], "900 K": [-0.18, -0.16, -0.03, 0.22]}, "conductivity_mass_in_electron_masses": {"300 K": [0.6, 0.6, 0.62, 0.73], "600 K": [0.64, 0.64, 0.65, 0.74], "900 K": [0.69, 0.69, 0.69, 0.76]}, "seebeck_mass_in_electron_masses": {"300 K": [1.1, 1.1, 1.4, 1.6], "600 K": [1.4, 1.4, 1.5, 1.6], "900 K": [1.5, 1.5, 1.6, 1.6]}, "highest_power_factor_over_relaxation_time_1e10_W_per_m_K2_s": {"300 K": 13, "600 K": 34, "900 K": 61}, "doping_at_that_power_factor_per_cm3": {"300 K": 2e+20, "600 K": 4e+20, "900 K": 9e+20}, "seebeck_coefficient_at_that_power_factor_microvolt_per_K": {"300 K": -114, "600 K": -137, "900 K": -133}, "gap_of_these_bands_eV": 0.43}, "structure": {"cell": {"a": 6.039, "c": 12.025}, "sites": [["Hf", "8c", 0, 0, 0.2408], ["Ni", "8d", 0.2415, 0.25, 0.125], ["Ga", "4a", 0, 0, 0], ["Bi", "4b", 0, 0, 0.5]], "relaxed_in": "r²SCAN", "starting_structure": "a calculated one from the Open Quantum Materials Database"}, "ground_state": {"method": "r²SCAN", "program": "dft", "energy_above_hull_meV_per_atom": 0, "magnetic_order": "none"}, "notes_on_the_results": {"notes": ["The undoped crystal's own electrons and holes change the coefficient by 10 μV/K or more up to 10¹⁹ per cm³ at 600 K and up to 10²⁰ at 900 K, and the second set's often at heavier doping and lower temperature too. Those values hang on the gap, and on giving electrons and holes the same relaxation time. HSE06 gives these bands a gap of 0.42 eV.", "The bands have a gap of 0.43 eV, against a gap of 0.47 eV without spin–orbit coupling.", "Within 0.3 eV of their bottom, the conduction bands have minima at Γ (one valley) and at the zone-boundary point k = (0, 0, 1) (one valley, shared by 2 bands, 0.07 eV higher). Here k is in the reciprocal axes of the conventional cell. Valleys with a barrier of under 15 meV between them count as one."]}, "run_times": {"this_property": ["r²SCAN+SOC single point with band energies, 3 runs (12 atoms, 5×5×5 k-mesh): from 56 s (bands at 27 k-points) to 1.8 min (bands at 111 k-points) on 16 vCPUs (Intel Xeon), summing to 4.0 min.", "BoltzTraP2, band interpolation and Boltzmann transport (12 atoms, 22 bands, 202 irreducible k-points): 5 s on 4 vCPUs (AMD EPYC).", "BoltzTraP2, band interpolation and search for valleys (12 atoms, 22 bands, 202 irreducible k-points): 3 s on 4 vCPUs (AMD EPYC).", "Together these used 65 vCPU-minutes."]}}